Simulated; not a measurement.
{"formula": "B4C", "space_group": "Cm", "property": "relaxed structure and ground state", "method": {"name": "PBE+D3", "program": "dft", "in_general": "The crystal is relaxed with density functional theory in a plane-wave PAW code, using PBE+D3, with spin. That is PBE, a GGA functional, with the D3(BJ) correction for dispersion forces. DFT starts from a learned potential's guess (PET-MAD or PET-OMat) where that lies near the starting structure, and from the starting structure too where the guess goes far. A few collinear magnetic orders are tried wherever a moment survives, and the relaxation keeps the starting symmetry unless such an order lowers it. All this is at 0 K, for perfectly ordered crystals, without zero-point energy, spin–orbit coupling or a Hubbard U.", "caveats": ["Real boron carbide has mostly B₁₁C icosahedra and C–B–C chains, and is rhombohedral because the C takes different places in different icosahedra. In this ordered monoclinic model it always takes the same."]}, "structure": {"cell": {"a": 8.72, "b": 5.572, "c": 5.022, "beta": 118.74}, "sites": [["B", "2a", 0, 0, 0], ["B", "2a", 0.1848, 0, 0.657], ["B", "2a", 0.3828, 0, 0.6309], ["B", "2a", 0.6935, 0, 0.8074], ["B", "4b", 0.0245, 0.1625, 0.3244], ["B", "4b", 0.1324, 0.2568, 0.1182], ["B", "4b", 0.2505, 0.2544, 0.5139], ["B", "4b", 0.3564, 0.161, 0.3033], ["C", "2a", 0.1966, 0, 0.9941], ["C", "2a", 0.5717, 0, 0.9232], ["C", "2a", 0.8184, 0, 0.7002]], "relaxed_in": "PBE+D3", "starting_structure": "a calculated one from the Materials Project", "before_relaxation": {"space_group": "Cm", "cell": {"a": 8.755, "b": 5.594, "c": 5.046, "beta": 118.8}, "sites": [["B", "2a", 0, 0, 0], ["B", "2a", 0.1852, 0, 0.6566], ["B", "2a", 0.3833, 0, 0.631], ["B", "2a", 0.6939, 0, 0.8082], ["B", "4b", 0.0248, 0.1625, 0.3239], ["B", "4b", 0.1327, 0.2569, 0.1184], ["B", "4b", 0.2509, 0.2544, 0.5141], ["B", "4b", 0.3566, 0.161, 0.3039], ["C", "2a", 0.1964, 0, 0.9943], ["C", "2a", 0.5729, 0, 0.9228], ["C", "2a", 0.8176, 0, 0.7012]]}}, "values": {"volume_Å3_per_atom": 7.13, "density_g_per_cm3": 2.57, "formation_energy_eV_per_atom": -0.102, "band_gap_eV": 2.88, "least_direct_gap_eV": 3.11, "magnetic_order": "none"}, "notes_on_the_results": {"notes": ["Relaxed B₄C: space group Cm, 15 atoms in the primitive cell, 7.13 Å³ per atom, 2.57 g/cm³", "Neighbours: B1 and B6 have 2 C at 1.58 to 1.76 Å and 4 B at 1.74 to 1.79 Å. B2, B3 and B7 have 1 C at 1.59 to 1.65 Å and 5 B at 1.74 to 1.82 Å. B4 has 2 C at 1.43 Å (178° apart). B5 has 6 B at 1.73 to 1.82 Å. B8 has 5 B (1 at 1.73, 1 at 1.78 and 3 at 1.79 Å) and 1 C at 1.75 Å. C1 has 6 B at 1.65 to 1.76 Å. C2 and C3 have 4 B at 1.43 to 1.61 Å.", "Formation energy: −0.102 eV per atom, from α-rhombohedral B (space group R-3m) and graphite (space group P6_3/mmc).", "Magnetism: no moments survive from a start with parallel spins.", "Band gap (PBE+D3): 2.88 eV, indirect, from the zone-boundary point k = (1, 0, 0) to the zone-boundary point k = (0, 0, 0.5). The least direct gap is 3.11 eV, at the zone-boundary point k = (0, 0, 0.5). Here k is in the reciprocal axes of the conventional cell."]}, "run_times": {"this_calculation": ["The learned potential PET-MAD, first guess at the structure, which DFT may not use (15 atoms): 10 s on 4 vCPUs (AMD EPYC).", "PBE+D3 single point, 2 runs (15 atoms): 8 s (392 k-points) and 10 s (80 k-points, spin-polarised) on 4 vCPUs (Intel Xeon).", "PBE+D3 relaxation (15 atoms, 80 k-points, 7 steps): 15 s on 4 vCPUs (Intel Xeon).", "PBE+D3 single point with band energies, 2 runs (15 atoms, 80 k-points): 4 s (bands at 17 k-points) and 10 s (bands at 151 k-points) on 4 vCPUs (Intel Xeon).", "s-dftd3, D3 dispersion energies at several volumes (15 atoms): 1 s on 4 vCPUs (AMD EPYC).", "Together these used 3.9 vCPU-minutes."]}}